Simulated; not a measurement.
{"formula": "Cd", "space_group": "P6_3/mmc", "property": "the elastic constants, and the bulk, shear and Young's moduli", "method": {"name": "small strains, starting from the crystal as relaxed in revTPSS", "program": "VASP 6.6.1", "run_in": "revTPSS", "as_run": ["VASP strained the relaxed crystal, in revTPSS."], "by_quantity": ["bulk modulus: revTPSS, Hill's mean"], "in_general": "The cell is strained slightly along each independent direction, its atoms are relaxed, and the elastic constants are read from the stresses, in the ground state's own method and magnetic order. The moduli are Hill's means for a dense polycrystal at 0 K. They say how a perfect crystal gives at first, and nothing of when it yields or breaks. Our DFT code, VASP or ABINIT gives the forces and stresses, and our own scripts fit the constants to them. Outside our DFT code they also relax the atoms, and they correct VASP's stress for its cutoff."}, "notes": ["VASP strained the relaxed crystal, in revTPSS."], "structure": {"cell": {"a": 2.962, "c": 5.472}, "sites": [["Cd", "2c", "1/3", "2/3", 0.25]], "relaxed_in": "revTPSS", "starting_structure": "a measured one from the Crystallography Open Database"}, "values": {"bulk_modulus_in_GPa": 61, "shear_modulus_in_GPa": 29, "Young's_modulus_in_GPa": 75}, "notes_on_the_results": {"notes": ["Elastic constants in GPa (atoms relaxed under strains of about 2%, x along a and y in the plane of a and b): C₁₁ = 135, C₁₂ = 48.7, C₁₃ = 41.8, C₃₃ = 62.2, C₄₄ = 22.4.", "A polycrystal, by Hill's mean: bulk modulus 61.2 GPa, shear modulus 28.8 GPa, Young's modulus 74.8 GPa, Poisson's ratio 0.30."]}, "run_times": {"this_calculation": ["The learned potential PET-OMat, finite-difference Hessian to precondition DFT's relaxation, 4 runs (2 atoms): 1 to 8 s each on 4 vCPUs (Intel Xeon), summing to 18 s.", "VASP, revTPSS relaxation in a fixed cell for the elastic constants, 2 runs (2 atoms, 11,760 k-points, 1 step): 58 to 59 s each on 16 vCPUs (AMD EPYC).", "VASP, revTPSS relaxation in a fixed cell for the elastic constants, 2 runs (2 atoms, 11,760 k-points): 8.4 min (3 steps) and 9.3 min (2 steps) on 32 vCPUs.", "Together these used 10 vCPU-hours."]}}